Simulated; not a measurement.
{"series": "Sb in place of the Ge on the dangling bonds in a stack of GeO₂ on Ge(001)", "what_changes": "the site", "about": "These values are gathered from the members' own records, and the series may have further members that aren't given here. A pair of members is compared in the methods that have both. The methods disagree on it if two put it in opposite orders, each by more than any stated margin, and it's otherwise too close to tell if one is within that margin. Signs are counted likewise. A percentage is null where the mean size is within the margin. Agreement between methods doesn't show that they're right.", "quantities": [{"quantity": "the energy that passivation takes up, in eV, with atoms exchanged with their elements and the Fermi level at mid-gap in Ge", "methods_and_checks": ["Plane-wave PAW DFT, with waves that fade out about a cutoff of 510 eV and end at 561, the one k-point (¼, ¼, ¼) and 0.01 eV of Gaussian smearing. The meta-GGA r²SCAN and the screened hybrid HSE06 each relaxed all the atoms, at a fixed lattice. The learned potential PET-MAD proposed the forms. Each defect is in its lowest held charge, and a group such as OH is whole unless a note says otherwise. A layer's band edges are calculated apart, in the same functional on a k-mesh, and lined up by the potential at its inner atoms. They are the bulk material's, and lack a thin layer's confinement, though a monolayer's are those of the lone sheet. A crystal's have r²SCAN's shift from spin–orbit coupling, which nothing else has, and a glass's lie in the tails of its bands. Against 10 measured activation energies of H₂'s reaction with dangling bonds and of the H's loss, with zero-point terms, HSE06 was 0.35 eV off on average (16% of their size). That missed our marks, but beat predicting no change between like cases. The others' mean misses were: HISS 0.36 eV (17%), r²SCAN 0.39 eV (18%). At the Si and Ge of a channel, its barriers counted from H₂ in the gas were on average 0.33 eV too low (21%), and its energies to free an H atom 0.48 eV too high (18%). Some of the measured barriers count from H₂ dissolved in the oxide, which could move that first error by 0.1 eV (6%) either way. Those are all in Si, SiGe, SiC or SiO₂, and no other material's, passivant's or step's energy was checked. r²SCAN's anharmonic X–H stretches were on average 2.6% from 12 measured ones, some of them on free surfaces. That failed our check, as it did no better between like cases than predicting no change. Against 10 measured levels of dangling bonds at Si and SiC under SiO₂, HSE06 was 0.58 eV off on average (28% of the gap). That failed our check, as it did no better between like cases than predicting no change. On Si its +1/0 levels were on average 0.31 eV too low (28%), and its 0/−1 levels 0.13 eV too high (12%). On SiC those of a C adatom over a second-layer C, which may not be the measured centre, were 2.01 eV too high (62%). Against 46 measured levels of main-group defects in bulk crystals, placed in the middle of such stacks' channels, HSE06 gave a value for 43, and was 0.13 eV off on average (7% of the gap). That missed our marks, but beat predicting no change between like cases. Against 24 measured levels of transition metals placed likewise, HSE06 was 0.18 eV off on average (13% of the gap). That passed our check. Against 9 measured levels in insulators, which are less surely assigned, HSE06 gave a value for 7, and was 0.54 eV off on average (8% of the insulator's calculated gap), mostly too low. That missed our marks, but beat predicting no change between like cases. Against 36 measured valence offsets at insulators, HSE06 was 0.73 eV off on average (36% of their size), mostly too low. That missed our marks, but beat predicting no change between like cases. HSE06's isotropic hyperfine couplings were a median of 22% from 9 measured ones. That missed our marks, but beat predicting no change between like cases. For GeO₂ on Ge(001), the HSE06 barrier for holes from Ge into amorphous GeO₂, as a mean over its interfaces, is 0.64 eV (16%) under the median of 3 laboratories' measurements, which span 0.9 eV. "], "members": [{"member": "a dangling bond on Ge, backed by three Ge, at H102, 1.4 Å into the Ge from interface 2, Ge(001) under GeO₂", "note": "At mid-gap HSE06 has the charge −1 when bare, and 0 with the passivant. With the passivant: In HSE06 the far atoms' potential fits the model of charge −2 poorly, so its correction is less sure.", "HSE06": -0.57, "HISS": -0.81, "r²SCAN": -0.57}, {"member": "a dangling bond on Ge, backed by three O, at H104, 3.6 Å into the amorphous GeO₂ from interface 2, Ge(001) under GeO₂", "note": "Bare: In r²SCAN charge 0 lies 0.48 eV lower, by its relaxation alone, once the defect has moved to a site nearby, which isn't counted here.", "HSE06": -0.57, "HISS": -0.59, "r²SCAN": -0.66}, {"member": "a dangling bond on Ge, backed by two Ge and one O, at H99, 0.8 Å into the Ge from interface 1, Ge(001) under GeO₂", "note": "At mid-gap HSE06 has the charge −1 when bare, and 0 with the passivant.", "HSE06": -0.37, "HISS": -0.53, "r²SCAN": -0.4}], "agreement": {"margin": 0.05, "all methods": {"on_each_member's_sign": {"agree": 3, "disagree": 0}, "on_each_pair's_order": {"agree": 2, "disagree": 1}}, "HISS against HSE06": {"on_each_member's_sign": {"agree": 3, "disagree": 0}, "on_each_pair's_order": {"agree": 2, "disagree": 0, "too_close_to_tell": 1}, "mean_difference": -0.14, "mean_absolute_difference_as_percent_of_the_mean_size": 27.8, "mean_absolute_difference_in_changes_between_members_as_percent_of_their_mean_size": 110.0}, "r²SCAN against HSE06": {"on_each_member's_sign": {"agree": 3, "disagree": 0}, "on_each_pair's_order": {"agree": 2, "disagree": 0, "too_close_to_tell": 1}, "mean_difference": -0.04, "mean_absolute_difference_as_percent_of_the_mean_size": 7.9, "mean_absolute_difference_in_changes_between_members_as_percent_of_their_mean_size": 45.0}}}]}